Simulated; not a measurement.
{"formula": "Cu2CoGa", "space_group": "P4/mmm", "property": "magnetic ground state among collinear orders", "method": {"name": "r²SCAN", "program": "dft", "known_error": "On metals of V to Ni other than oxides and halides in our tests, it told rightly whether a magnet has a net moment or is an antiferromagnet in 82 of 96, made strong magnets' net moments 14% too large on average, and gave moments to 13 of 22 that have no magnetic order. Its competing phases and elements may have used any of our builds. Put on one zero, their energies agreed within 0.13 meV per atom in nine of ten, but about one magnetic run in fifty ended in another state."}, "notes": ["The moments are spins alone, and a site's is that within a sphere whose radius is about 0.4 of its atom's shortest bond.", "The polarisation is averaged over about 0.1 eV.", "Moments that are too large can reverse the polarisation's sign, as they do in iron.", "r²SCAN puts the magnetic metals Cr, Fe and Co too low in energy beside many of their compounds, so one that has been made can seem unstable, most of all where that element is among its competing phases.", "In our tests r²SCAN made most magnetic metals' net moments too large, a few by over half. A weak moment can be several times too large, and even a large one may not be real."], "caution": "Some of these results are doubtful; see the notes after them.", "values": {"magnetic_order": "ferromagnetic", "kind_of_order_is_decided_in_this_method": true, "net_moment_μB_per_formula_unit": 1.72, "magnetisation_T": 0.42, "site_moments_μB": {"Co": 1.74}, "spin_polarisation_at_fermi_level_percent": 30, "list_of_orders": [{"order": "parallel spins", "energy_meV_per_magnetic_atom": 0}, {"order": "spins opposed in none of the Co–Co pairs at 3.58 Å and half at 3.74 Å", "energy_meV_per_magnetic_atom": 38}, {"order": "spins opposed in all of the Co–Co pairs at 3.58 Å and none at 3.74 Å", "energy_meV_per_magnetic_atom": 53}, {"order": "spins opposed in all of the Co–Co pairs at 3.58 Å and all at 3.74 Å", "energy_meV_per_magnetic_atom": 60}]}, "structure": {"cell": {"a": 3.587, "c": 3.737}, "sites": [["Cu", "2e", 0, 0.5, 0.5], ["Co", "1a", 0, 0, 0], ["Ga", "1c", 0.5, 0.5, 0]], "relaxed_in": "r²SCAN", "starting_structure": "a calculated one from the Alexandria database"}, "ground_state": {"method": "r²SCAN", "program": "dft", "energy_above_hull_meV_per_atom": 53}, "notes_on_the_results": {"notes": ["By their coarse meshes of k-points, the list's energies can be several meV off.", "This is the lowest state found from eight collinear starts. The list's distances and energies, per Co, are from rougher runs with fewer k-points, on the structure relaxed from parallel spins. With the two compared states relaxed and with the full k-points, the best other state of short period (spins opposed in all of the pairs at 3.58 Å and none at 3.74 Å) lies 46 meV per Co higher. An order that turns over less often, as with two layers up and two down, or unevenly, as with one spin in four, lies closer to parallel spins, at +38 meV per Co in the rougher runs, but isn't counted as the best other state. The list leaves out further states, from +62 up."]}}